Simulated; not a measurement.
{"formula": "ScCrIr2Sb2", "space_group": "Pmn2_1", "property": "magnetic ground state among collinear orders", "method": {"name": "r²SCAN", "program": "dft", "known_error": "On metals of V to Ni other than oxides and halides in our tests, it told rightly whether a magnet has a net moment or is an antiferromagnet in 82 of 96, made strong magnets' net moments 14% too large on average, and gave moments to 13 of 22 that have no magnetic order. Its competing phases and elements may have used any of our builds. Put on one zero, their energies agreed within 0.13 meV per atom in nine of ten, but about one magnetic run in fifty ended in another state."}, "notes": ["The moments are spins alone, and a site's is that within a sphere whose radius is about 0.4 of its atom's shortest bond.", "A label such as Ir1 counts that element's sites, in the structure's order.", "The values with spin–orbit coupling rest on a further run, with no atom moved and the spins started along c. All the others leave it out.", "r²SCAN puts the magnetic metals Cr, Fe and Co too low in energy beside many of their compounds, so one that has been made can seem unstable, most of all where that element is among its competing phases.", "Plain r²SCAN's moments in the antiferromagnetic metals that we tested were about right where the measured ones are large, but 1 to 2 μB too high where those are about 2 μB or less. Plain r²SCAN also gives moments, small or large, to many metals that have no magnetic order."], "caution": "Some of these results are doubtful; see the notes after them.", "structure": {"cell": {"a": 4.393, "b": 8.756, "c": 6.184}, "sites": [["Sc", "2a", 0, 0.1262, 0], ["Cr", "2a", 0, 0.6227, 0.0111], ["Ir", "2a", 0, 0.3836, 0.2677], ["Ir", "2a", 0, 0.8636, 0.2428], ["Sb", "2a", 0, 0.1242, 0.4959], ["Sb", "2a", 0, 0.6255, 0.5193]], "relaxed_in": "r²SCAN", "starting_structure": "a calculated one from the Open Quantum Materials Database"}, "values": {"magnetic_order": "antiferromagnetic", "kind_of_order_is_decided_in_this_method": true, "net_moment_μB_per_formula_unit": 0.0, "site_moments_μB": {"Cr": [2.89, -2.89], "Ir1": [0.09, -0.09], "Ir2": [0.11, -0.11]}, "with_spin_orbit": {"sizes_of_spin_moments_μB": {"Cr": 2.88}}, "without_it_on_the_same_k_points": {"sizes_of_spin_moments_μB": {"Cr": 2.89}}, "list_of_orders": [{"order": "the ground state's order (spins opposed in half of the Cr–Cr pairs at 4.35 Å, all at 4.39 Å, none at 6.20 Å and half at 7.64 Å)", "energy_meV_per_magnetic_atom": -90}, {"order": "spins opposed in all of the Cr–Cr pairs at 4.35 Å, none at 4.39 Å, none at 6.20 Å and all at 7.64 Å", "energy_meV_per_magnetic_atom": -88}, {"order": "spins opposed in half of the Cr–Cr pairs at 4.35 Å, all at 4.39 Å, all at 6.20 Å and half at 7.64 Å", "energy_meV_per_magnetic_atom": -81}, {"order": "spins opposed in all of the Cr–Cr pairs at 4.35 Å, none at 4.39 Å, none at 6.20 Å and none at 7.64 Å", "energy_meV_per_magnetic_atom": -67}, {"order": "parallel spins", "energy_meV_per_magnetic_atom": 0}]}, "ground_state": {"method": "r²SCAN", "program": "dft", "energy_above_hull_meV_per_atom": 13}, "notes_on_the_results": {"notes": ["By their coarse meshes of k-points, the list's energies can be several meV off.", "Spins are opposed in half of the Cr–Cr pairs at 4.36 Å and in all at 4.39 Å. The spins form (100) layers 2.2 Å apart, two up and two down.", "This is the lowest state found from eight collinear starts. The list's distances and energies, per Cr, are from rougher runs with fewer k-points, on the structure relaxed from parallel spins. With the two compared states relaxed and with the full k-points, this state lies 95 meV per Cr below parallel spins. The list leaves out further states, from −55 up.", "By our own fit to the orders' energies, the Cr–Cr pairs at 4.35 Å favour opposed spins, yet this order has half of them parallel. So a non-collinear order, which this search leaves out, may be lower.", "In its magnetic order, a distortion strains the crystal by up to 0.4% and shifts atoms by up to 0.02 Å, which is averaged out in the structure that is given."]}}